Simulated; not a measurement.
{"formula": "MoO3", "space_group": "Pna2_1", "property": "point defect", "of": {"defect": "W on Mo's site"}, "method": {"name": "HSE06 supercell at one k-point, with the atoms held where r²SCAN left them after a search in PBEsol, and corrected for its size", "program": "VASP 6.6.1, with our DFT code for the band gap and the permittivities, and pydefect 0.10.1 for the correction", "known_error": "This sort of defect wasn't checked systematically, but donors' levels deeper than 0.1 eV were 0.3 eV from measured ones on average, and anion vacancies' 0.5 eV."}, "notes": ["Charges from +4 to −2 were calculated, in a supercell of 64 atoms whose images lie 10.6 Å apart. There, at one mean-value k-point, away from Γ, VASP relaxed 19 defect structures with PBEsol, and then, with r²SCAN, the best at each charge that the defect held. A relaxation stops, often at its first step in the second functional, once it is predicted to gain under 4 meV more in the first or 8 meV in the second, and that gain is counted. One that runs out of steps may have up to 50 meV left. The size correction (after Kumagai and Oba) uses a static permittivity of 10 to 125 by axis.", "Where W has a partly filled d or f shell, its levels are less sure, since its structures and spins are r²SCAN's, and a hybrid too can misplace such a shell.", "An electron that might trap itself beside it wasn't sought. Only the nearest neighbours are listed, so longer bonds may be left out.", "In such a compound of Mo, HSE06's gap may be too wide as well as too narrow, and the levels' depths err with it.", "The remaining notes are on the crystal's structure and ground state.", "The gap in r²SCAN is typically 20 to 30% too narrow, by our tests."], "caution": "Some of these results are doubtful; see the notes after them.", "structure": {"cell": {"a": 5.587, "b": 5.423, "c": 7.164}, "sites": [["Mo", "4a", 0.0834, 0.006, 0], ["O", "4a", 0.0083, 0.9309, 0.2479], ["O", "4a", 0.1987, 0.2867, 0.4594], ["O", "4a", 0.2512, 0.7711, 0.5362]], "relaxed_in": "r²SCAN", "starting_structure": "a calculated one from the Alexandria database"}, "values": {"host_band_gap_eV": 3.08, "stable_charges": null, "transition_levels": [{"charges": "+3/0", "above_valence_band_eV": null, "below_conduction_band_eV": null}]}, "ground_state": {"method": "r²SCAN", "program": "our DFT code", "energy_above_hull_meV_per_atom": 0, "magnetic_order": "none"}, "notes_on_the_results": {"notes": ["VASP then ran HSE06 on five of the defect's structures and on the perfect cell, with the atoms held. Those are the states that were stable in r²SCAN or might become so, and the hybrid hasn't tested any other charge. The valence-band top is the perfect cell's highest level, moved by r²SCAN's step from its k-point to the true top, and the gap of 3.1 eV is HSE06's by our DFT code.", "The study in r²SCAN has these doubts. The closed shell at a charge of +2 came out unstable beside a stable open one, from whose structure it wasn't started. So a lower form or spin of it may have been missed, and its energy and levels aren't settled. The hybrid ran only on its structures, so a level beside a charge of +2 isn't settled here either.", "As the Fermi level rises through the gap, the defect's charge seems to go from +3 to 0. (+3/0) isn't settled, and came out 1.11 eV above the valence-band top and 1.97 eV below the conduction-band bottom. It takes more than one electron at once (negative U), and there the charge +2 lies 0.50 eV higher and +1 lies 0.73 eV higher. No negative state was found to be stable in the gap.", "Counting from the valence-band top, the study from r²SCAN's energies, in the same gap, has (+3/0) at 0.98 eV. Not all of that study's levels are settled.", "At a charge of 0, it has 4 O at 1.76 to 1.92 Å, where Mo had 4 O at 1.73 to 1.91 Å. At a charge of +3, with one unpaired electron and 91% of the atoms' spin on two O, it has 5 O at 1.77 to 2.07 Å, where Mo had 4 O at 1.73 to 1.91 Å (of which 1 O is now 2.18 Å away), and lies 0.8 Å off the site, and one O atom has moved 1.1 Å off its site.", "At a charge of +3, HSE06 leaves a force of 1.2 eV/Å, net of any in the perfect cell, on an atom, so that state might gain up to some tenths of an eV by relaxing."]}, "run_times": {"this_property": ["Our DFT code, r²SCAN single point (16 atoms, 48 k-points): 8 s on 4 vCPUs (AMD EPYC).", "Our DFT code, HSE06 single point with band energies (16 atoms, 54 k-points, bands at 3 k-points): 83 s on 16 vCPUs (AMD EPYC).", "Our DFT code, r²SCAN single point with band energies (16 atoms, 96 k-points, bands at 4 k-points): 16 s on 4 vCPUs (AMD EPYC).", "Our DFT code, r²SCAN DFPT Γ-point phonons, permittivity and Born charges with their ground state (16 atoms, 72 k-points, further k-points of its own for the field's response): 51 s on 16 vCPUs (AMD EPYC).", "Our DFT code, r²SCAN DFPT Γ-point phonons with their ground state (16 atoms, 280 k-points): 91 s on 16 vCPUs (AMD EPYC).", "pydefect, finite-size charge corrections, 33 runs: 2 to 8 s each on 4 vCPUs (AMD EPYC), summing to 1.8 min.", "Its runs, timed or not, include those on the perfect crystal, and the semilocal search for the defect's structures."]}}